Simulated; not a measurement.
{"formula": "Y6MoO12", "space_group": "R-3", "property": "core-level shift in X-ray photoemission", "of": {"line": "Y 3d", "reference": "yttrium, in space group 194"}, "method": {"name": "r²SCAN without spin–orbit coupling, with a core electron taken out of one atom in a supercell of 38 atoms, and the valence electrons relaxed (ΔSCF). Our own script subtracts the reference crystal's result", "program": "VASP 6.6.1, with our DFT code and pydefect 0.10.1 for a charged supercell's images", "known_error": "In our tests on 16 lines of oxides with a gap, 11 shifts were 0.4 to 1.5 eV above the measured ones, by 1.1 on average, and the others, which were Ti's and those of the narrow-gap Bi₂O₂Se, were up to 0.8 below them."}, "notes": ["The hole leaves the supercell charged. The screening part includes a correction of +0.58 eV for its periodic images, with the electrons' permittivity of 4.3 to 4.5 that our DFT code gives in r²SCAN.", "Counted from the valence band's top, as the known error's measurements of such crystals are too, a shift tells as much of that top as of the atom's charge. Counted from the Fermi level, as most spectra are, the line would lie higher by up to that top's real distance from the conduction band. The top is r²SCAN's, whose error differs between kinds of state, so a small shift between two crystals with unlike tops may be the functional's.", "A positive shift is a higher binding energy than the reference's. The initial-state part is from the level's depth in the ground state, and the screening part is positive where the hole is screened less well than in the reference. Satellites, vibrations and surfaces are left out.", "The level's depth is from the crystal's own cell, and the screening part from two runs of the supercell with the same settings, with the hole and without. There the hole's atom is a species of its own, and the others may have softer PAW files.", "The reference was calculated at its measured structure.", "The remaining notes are on the crystal's structure and ground state.", "The gap in r²SCAN is typically 20 to 30% too narrow, by our tests."], "structure": {"cell": {"a": 9.75, "c": 9.326}, "sites": [["Y", "18f", 0.0424, 0.2551, 0.6439], ["Mo", "3a", 0, 0, 0], ["O", "18f", 0.032, 0.2235, 0.4003], ["O", "18f", 0.038, 0.1828, 0.8879]], "relaxed_in": "r²SCAN", "starting_structure": "a calculated one from the Materials Cloud three-dimensional crystals database, as copied in the data set Massive Atomic Diversity"}, "values": {"binding_energy_from_the_valence_band_top_eV": 154.64, "binding_energy_shift_eV": -1.16, "initial_state_part_eV": -3.49, "screening_part_eV": 2.33, "counted_from": "the valence band's top", "reference_counted_from": "the Fermi level"}, "ground_state": {"method": "r²SCAN", "program": "our DFT code", "energy_above_hull_meV_per_atom": 0, "magnetic_order": "none"}, "run_times": {"this_property": ["Our DFT code, r²SCAN DFPT permittivity and Born charges with their ground state (19 atoms, 100 k-points, 100-point k-mesh for the density and further k-points of its own for the field's response): 22 s on 16 vCPUs (Intel Xeon).", "pydefect, image-charge correction: 3 s on 4 vCPUs (AMD EPYC).", "Its runs, timed or not, include those on its reference."]}}